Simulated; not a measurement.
{"formula": "Eu4OCl6", "space_group": "P6_3mc", "property": "lattice thermal conductivity", "of": {"temperature_K": 600}, "method": {"name": "the phonons' Boltzmann equation with three-phonon, four-phonon and isotope scattering but none by spins, and wave-like tunnelling between branches, on forces from r²SCAN+rVV10", "program": "The DFT code, phono3py 4.13 and FourPhonon 1.3, with our own scripts for the force constants", "known_error": "In our tests near 300 K, some in PBEsol, crystals that were too anharmonic for this method or had imaginary modes came out at 0.3 to 4 times the measured value."}, "notes": ["The forces are those of the ferromagnetic state that was calculated, at 0 K. Heat that the spins carry is left out, and so is their scattering of phonons. That scattering would lower the lattice's part, above all where the spins are disordered. In our test at 300 K, MnF₂, MnO and MnTe, and NiO and Fe₂O₃ with a U, came out at 0.7 to 1.4 times their measured conductivities, but Cr₂O₃ at 3.4 times.", "An element's sites are numbered in the order in which the structure lists them.", "Wavevectors q are in the reciprocal axes of the conventional cell.", "The remaining notes are on the crystal's structure and ground state.", "r²SCAN can make the volume of a compound of divalent Eu 5% too small.", "r²SCAN puts europium's filled 4f states too high, so the real gap may be much wider than r²SCAN's.", "r²SCAN+rVV10 can choose the wrong magnetic order, or give one to a crystal that really has none."], "caution": "Some of these results are doubtful; see the notes after them.", "values": {"conductivity_W_per_m_K": null}, "structure": {"cell": {"a": 9.348, "c": 7.056}, "sites": [["Eu", "2b", "1/3", "2/3", 0], ["Eu", "6c", 0.1962, 0.8038, 0.434], ["O", "2b", "1/3", "2/3", 0.329], ["Cl", "6c", 0.1408, 0.8592, 0.0399], ["Cl", "6c", 0.4678, 0.5322, 0.7205]], "relaxed_in": "r²SCAN+rVV10", "starting_structure": "a measured one from the Crystallography Open Database"}, "ground_state": {"method": "r²SCAN+rVV10", "program": "dft", "energy_above_hull_meV_per_atom": 0, "magnetic_order": "ferromagnetic"}, "notes_on_the_results": {"notes": ["The conductivity isn't settled, since at 600 K the calculated widths of its phonons are on average 9.2% of their frequencies, and we trust this perturbation theory only up to 8%. The fitted force constants give no imaginary phonon.", "The solution itself came to 0.54 W/(m K), as a mean over directions. That and the figures below may be far off, and count as no values. In our tests, crystals that were too anharmonic mostly came out at 0.4 to 0.9 times their measured conductivities, but CuI at 4 times. The force constants were fitted to the forces in 64 randomly displaced supercells, with Born charges found by perturbation theory with PBEsol+U, on the crystal as relaxed in that, with a U of 8.8 eV on Eu.", "By direction, the solution came to 0.54 W/(m K) in the plane of a and b, and 0.52 along c.", "The heat capacity is 1.68 MJ/(m³ K). In displacements as large as classical thermal motion's, the cubic forces are 30% of the harmonic ones. The strongest bonds set that figure, which says little of a loosely held atom. Over all the modes, most of which carry little heat, the phonons' widths are on average 9.2% of their frequencies. Four-phonon collisions make 20% of the scattering of those that carry the heat.", "Half of the heat is carried by phonons below 26 cm⁻¹, and nine tenths below 81, in a spectrum that reaches 406 and whose widest gap runs from 232 to 368. Half is carried by free paths of over 10 nm, in modes that hold 0.40% of the heat capacity. Half is carried by phonons that are faster than 1.6 km/s, and half by those that live longer than 6.2 ps. These medians follow whichever modes still carry the heat, so more scattering can raise them.", "By frequency, in steps of 20 cm⁻¹ from zero, the shares of the heat are 29, 48, 6, 6, 3, 1, 1, 1 and 1%, with 4% above 180. By branch, counted from the lowest at each wavevector, the first 6 carry 22, 24, 32, 1, 1 and 1%, and the other 60 together 19%.", "These are the 8 modes with the largest shares of the heat on this mesh of 441 wavevectors, each with its number of equivalent wavevectors, its frequency, speed and lifetime, and their joint share: branch 3 at q = (1/7, 0, 1/9), ×12, 27 cm⁻¹, 3.2 km/s, 9.4 ps, 9.6%; branch 3 at q = (1/7, 0, 0), ×6, 21 cm⁻¹, 3.5 km/s, 12 ps, 9.0%; branch 3 at q = (0, 0, 1/9), ×2, 18 cm⁻¹, 3.3 km/s, 27 ps, 5.8%; branch 2 at q = (1/7, 0, 1/9), ×12, 15 cm⁻¹, 1.8 km/s, 17 ps, 5.6%; branch 1 at q = (1/7, 0, 0), ×6, 10 cm⁻¹, 1.6 km/s, 22 ps, 3.5%; branch 1 at q = (1/7, 0, 1/9), ×12, 14 cm⁻¹, 1.7 km/s, 11 ps, 3.0%; branch 2 at q = (1/7, 0, 0), ×6, 11 cm⁻¹, 1.8 km/s, 12 ps, 2.3%; branch 1 at q = (1/7, 1/7, 1/9), ×12, 20 cm⁻¹, 1.6 km/s, 8.8 ps, 1.9%. The modes nearest Γ also stand for the longer waves that the mesh misses, so their shares, and those of the lowest frequencies, depend on the mesh. The four-phonon rates are sampled at random, so the lifetime and share of a mode that is scattered mostly that way can be far off.", "It would be 17% higher without four-phonon scattering, the same with one isotope of each element, and the same by relaxation times. Tunnelling between modes gives 40% of it, or 0.22 W/(m K), which is left out of the shares of the heat above. Our own correction for the longest sound waves, which phono3py's mesh samples poorly, gives 10% of the conductivity. In grains of 100 nm, whose walls scatter every phonon, it is 0.48 W/(m K), or 89% as much. That includes 0.22 W/(m K) of tunnelling, which was calculated again with the walls' scattering added to the modes' widths. Of the heat in those grains, tunnelling aside, half is carried below 27 cm⁻¹ and nine tenths below 93, and the lowest three branches carry 74%. With tunnelling, the conductivity within such a grain is 0.50 W/(m K) along a, 0.50 along b and 0.45 along c. Tunnelling isn't calculated again for the mean values without four-phonon scattering and with one isotope of each element, but is held at 0.22 W/(m K).", "By the fitted force constants, the lowest optical mode at Γ is 45 cm⁻¹, moving the atoms mostly perpendicular to c, with 86% of its kinetic energy on Eu (74% on Eu1 and 12% on Eu2) and 14% on Cl (10% on Cl2); and the lowest mode of the waves that double the cell, at M, is 27 cm⁻¹, moving the atoms mostly along c, with 75% of its kinetic energy on Eu (53% on Eu2 and 22% on Eu1) and 23% on Cl (12% on Cl2 and 11% on Cl1). Under 40 cm⁻¹ the fit can be off by tens of cm⁻¹, and can hide a weak instability. A mode can be low because its atoms are heavy, so these shares needn't show which atom is held most loosely.", "At 600 K its phonons are strongly damped. Heat then also shifts their frequencies, which is left out, and can change the value by a third or more.", "A separate calculation of its harmonic spectrum, by frozen waves, found no imaginary mode at its own wavevectors."]}, "run_times": {"this_property": ["Drawing of randomly displaced supercells: 1 s on 4 vCPUs (AMD EPYC).", "r²SCAN+rVV10 single point, 68 runs (spin-polarised): from 29 s (66 atoms, 4 k-points) to 6.6 min (110 atoms, 12 k-points) on 16 vCPUs (AMD EPYC), summing to 81 min.", "PBEsol+U single point, 2 runs (22 atoms, spin-polarised): 46 s (36 k-points) and 67 s (96 k-points) on 4 vCPUs (AMD EPYC).", "PBEsol+U relaxation (22 atoms, 36 k-points, spin-polarised, 4 steps): 24 s on 16 vCPUs (AMD EPYC).", "PBEsol+U single point with band energies, 3 runs (22 atoms, 96 k-points, spin-polarised): from 30 s (bands at 12 k-points) to 58 s (bands at 42 k-points) on 16 vCPUs (AMD EPYC), summing to 2.1 min.", "PBEsol+U DFPT permittivity and Born charges with their ground state (22 atoms, 36 k-points, further k-points of its own for the field's response, spin-polarised): 50 s on 16 vCPUs (AMD EPYC).", "phono3py and FourPhonon, phonon Boltzmann transport with three-phonon scattering and randomly sampled four-phonon processes, after a fit of force constants to given forces (22 atoms, 441 three-phonon q-points): 4.0 min on 16 vCPUs (AMD EPYC).", "Together these used 24 vCPU-hours."]}}